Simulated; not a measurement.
{"formula": "NaReNiP2", "space_group": "I-4m2", "property": "band gap", "method": {"name": "HSE06, without phonons or spin–orbit coupling, but for the values that name the coupling", "program": "dft", "known_error": "In our tests HSE06 closed several narrow gaps, of up to 0.3 eV, and an optical one of 0.75 eV. A zero can also be false where the real crystal has a lower symmetry."}, "values": {"band_gap_eV": 0.0, "band_gap_with_spin_orbit_eV": 0.0}, "structure": {"cell": {"a": 3.807, "c": 12.025}, "sites": [["Na", "2a", 0, 0, 0], ["Re", "2c", 0, 0.5, 0.25], ["Ni", "2d", 0, 0.5, 0.75], ["P", "4e", 0, 0, 0.3567]], "relaxed_in": "r²SCAN", "starting_structure": "a calculated one from the Alexandria database"}, "ground_state": {"method": "r²SCAN", "program": "dft", "energy_above_hull_meV_per_atom": 0, "band_gap_eV": 0.0, "band_gap_with_spin_orbit_eV": 0.0, "magnetic_order": "none"}, "notes_on_the_results": {"notes": ["When HSE06 is made self-consistent with spin–orbit coupling, there is still no gap."]}, "run_times": {"this_property": ["HSE06 single point with band energies (5 atoms, 147 k-points, bands at 5 k-points): 8 s on 16 vCPUs (AMD EPYC).", "r²SCAN+SOC single point with band energies (5 atoms, 288 k-points, with a search for the band edges over many further k-points): 9 s on 16 vCPUs (Intel Xeon).", "HSE06+SOC single point with band energies (5 atoms, 147 k-points, bands at 5 k-points): 3.2 min on 16 vCPUs (Intel Xeon).", "Together these used 56 vCPU-minutes."]}}